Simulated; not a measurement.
{"formula": "C2H10F10N2Np2", "space_group": "C2/c", "property": "band gap", "method": {"name": "HSE06, without phonons or spin–orbit coupling", "program": "dft", "known_error": "We have no test on such magnets, and in our tests on four magnetic dioxides of actinides HSE06 missed the measured gap by 0.3 eV on average."}, "notes": ["Spin–orbit coupling, which is left out, splits a partly filled f shell, and may change this gap markedly.", "Coordinates of k are in the reciprocal axes of the conventional cell.", "The remaining notes are on the crystal's structure and ground state.", "A partly filled 5f shell has several states in r²SCAN, and a calculation can end in one that is up to 0.1 eV per atom above the lowest, with another gap and another ranking of the magnetic orders.", "The ground state's moments on neptunium are the spins alone, without the orbital moments that spin–orbit coupling brings. The real moments on neptunium, and their order, may be quite different, or they may vanish.", "r²SCAN puts the filled 5f levels of neptunium too high and the empty ones too low, so the real gap may be much wider than r²SCAN's, as it was by 1.5 to 2 eV in our tests of three dioxides.", "r²SCAN+rVV10 can choose the wrong magnetic order, or give one to a crystal that really has none."], "caution": "The crystal's structure or ground state is in some doubt; see the notes after the results.", "values": {"band_gap_eV": 3.82, "gap_type": "direct", "valence_top_at": "zone-boundary point k = (1, 0, 0)", "conduction_bottom_at": "zone-boundary point k = (1, 0, 0)", "least_direct_gap_eV": 3.82, "band_gap_with_spin_orbit_eV": null}, "structure": {"cell": {"a": 15.838, "b": 6.964, "c": 8.74, "beta": 89.89}, "sites": [["N", "8f", 0.0444, 0.2482, 0.4868], ["H", "8f", -0.0011, 0.31, 0.4167], ["H", "8f", 0.0438, 0.1119, 0.8725], ["H", "8f", 0.0617, 0.0158, 0.634], ["H", "8f", 0.0614, 0.3489, 0.5672], ["H", "8f", 0.0972, 0.2177, 0.4223], ["Np", "8f", 0.2197, 0.4157, 0.1674], ["C", "8f", 0.0118, 0.0721, 0.561], ["F", "8f", 0.08, 0.4259, 0.1691], ["F", "8f", 0.1689, 0.1168, 0.2893], ["F", "8f", 0.1757, 0.1787, 0.9977], ["F", "8f", 0.18, 0.2717, 0.7047], ["F", "8f", 0.1976, 0.4515, 0.4279]], "relaxed_in": "r²SCAN+rVV10", "starting_structure": "a measured one from the Crystallography Open Database"}, "ground_state": {"method": "r²SCAN+rVV10", "program": "dft", "energy_above_hull_meV_per_atom": 31, "band_gap_eV": 1.45, "band_gap_with_spin_orbit_eV": 1.29, "magnetic_order": "ferromagnetic", "kind_of_order_is_decided_in_this_method": false}, "notes_on_the_results": {"notes": ["Both edges belong to the majority spin.", "The conduction bands are as low at Γ, to within 0.01 eV.", "HSE06 with spin–orbit coupling isn't set up here for magnets. The change that the coupling makes in r²SCAN+rVV10 would leave a gap of 3.67 eV, but what it does to this partly filled shell there needn't hold in HSE06.", "The remaining notes are on the crystal's structure and ground state.", "The magnetic order is undecided, since the lowest states are too close to rank with confidence."]}, "run_times": {"this_property": ["HSE06 single point with band energies, 2 runs (52 atoms, 18 k-points, bands at 4 k-points, spin-polarised): 23 min each on 16 vCPUs (AMD EPYC).", "PBEsol+U single point, 2 runs (52 atoms, 9 k-points, spin-polarised): 43 to 66 s each on 4 vCPUs (AMD EPYC).", "PBEsol+U search for the lowest filling of the orbitals (52 atoms, 9 k-points, spin-polarised, light settings): 3.5 min on 4 vCPUs (AMD EPYC).", "Together these used 12 vCPU-hours."]}}